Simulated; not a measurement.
{"formula": "Cs2Pa3ReO12", "space_group": "R-3m", "property": "spin–orbit splittings at the band edges", "method": {"name": "r²SCAN with spin–orbit coupling", "program": "dft", "known_error": "In our tests on 11 semiconductors with no atom heavier than tellurium, r²SCAN's split-off energies were typically 5% under the measured ones (in Carrier and Wei, arXiv:cond-mat/0403409), while its gaps are usually too narrow, and its spin splittings have had only one test against measurement (Sakano et al., arXiv:1205.3005)."}, "notes": ["The bands, and so the gap, were made self-consistent with spin–orbit coupling, with no atom moved.", "The crystal has an inversion, which with time reversal keeps every level twofold, so no band's spins are split.", "Coordinates of k are in the reciprocal axes of the conventional cell.", "The remaining notes are on the crystal's structure and ground state.", "Few compounds of Pa have been made, so a missing competing phase is likelier than usual.", "Where empty 5f levels set the gap, that in r²SCAN can be far narrower than a hybrid functional's, and we haven't tested it against measurement.", "With spin–orbit coupling a gap in r²SCAN is usually too narrow, so it needn't be nearer the real one than the gap without."], "values": {"r²SCAN_gap_without_the_coupling_eV": 2.31, "r²SCAN_gap_with_the_coupling_eV": 2.04, "valence_top_at": "zone-boundary point k = (0, 0, 1.5)", "conduction_bottom_at": "zone-boundary point k = (0, 0.5, 1)", "valence_spin_splitting_meV": 0, "valence_spin_splitting_coefficient_α_eV_Å": 0, "conduction_spin_splitting_meV": 0, "conduction_spin_splitting_coefficient_α_eV_Å": 0}, "structure": {"cell": {"a": 7.969, "c": 18.974}, "sites": [["Cs", "6c", 0, 0, 0.3781], ["Pa", "9d", 0.5, 0, 0.5], ["Re", "3a", 0, 0, 0], ["O", "18h", 0.1112, 0.8888, 0.944], ["O", "18h", 0.1276, 0.8724, 0.1931]], "relaxed_in": "r²SCAN", "starting_structure": "a calculated one from the Alexandria database"}, "ground_state": {"method": "r²SCAN", "program": "dft", "energy_above_hull_meV_per_atom": 68, "magnetic_order": "none"}, "notes_on_the_results": {"notes": ["Without the coupling, the conduction edge at the zone-boundary point k = (0, 0.5, 1) has three levels within 134 meV. With it, the second pair of levels there lies 106 meV higher than the first, and the third 503 meV higher. The closest fit to one threefold level has a split-off energy of 439 meV, with the reverse of the coupling's sign in p orbitals. That doesn't count as a value, since they may be unrelated f levels of Pa.", "Without the coupling, the valence edge isn't a threefold level that lies clear of the other bands, so it gets no split-off energy."]}, "run_times": {"this_property": ["r²SCAN+SOC single point with band energies (18 atoms, 3×3×3 k-mesh, with a search for the band edges over many further k-points): 13 s on 16 vCPUs (Intel Xeon)."]}}